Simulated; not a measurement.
{"formula": "Mn3B2", "space_group": "P4/mbm", "property": "orbital make-up of the electronic states", "method": {"name": "r²SCAN, with Löwdin's projections of the states", "program": "our DFT code", "known_error": "In our tests on 61 crystals, our DFT code and VASP agreed within 0.05 eV on a centre and 1 point on a share nine times in ten, but another choice of orbitals often changes a share by 10 to 60% of itself, and typically moves a centre by 0.1 eV, or by 0.3 for an early metal's d and 0.7 for a metal's p."}, "notes": ["Our DFT code projects the states on free atoms' orbitals, made orthogonal by Löwdin's method, and our own script averages over energy, so counts and shares are approximate.", "A shell's centre is the mean energy of the middle 80% of its filled states, over all its element's atoms, and its marks are the means around their 10% and 90% points. Its count includes its share of the bonds, so a formally empty shell has one too.", "Energies are from the Fermi level, and states are counted down to −12 eV, or −17 for B 2p. A shell may have gaps between its marks, so its centre is a mean and needn't be a level. Weight in a distant band can pull a mark far out, and the centre too.", "Densities of states are of both spins, and are converged to about 5%, except beside narrow peaks and in dips. Those at the Fermi level are averaged over about 0.1 eV, so beside a steep edge they take in its tail.", "The rest of the states lies in shells that aren't named, such as most elements' outer s, or in no orbital, as between the atoms. Most metals' empty p shells aren't projected on, so their neighbours' counts and shares take in part of that weight.", "The remaining notes are on the crystal's structure and ground state.", "r²SCAN can give a metal moments that are too large, or that the real one lacks, and can choose the wrong order."], "values": {"filled_shells": {"Mn 3d": {"electrons_per_atom": 5.8, "centre_eV": -2.39, "lower_mark_eV": -5.2, "upper_mark_eV": -0.6}, "B 2p": {"electrons_per_atom": 2.7, "centre_eV": -4.67, "lower_mark_eV": -8.4, "upper_mark_eV": -2.2}}, "states_at_the_fermi_level_per_eV_per_atom": 0.58, "mean_states_per_eV_per_atom_in_ranges_from_the_fermi_level": {"−1.5 to 0 eV": 0.92, "−0.3 to 0 eV": 0.51, "0 to 0.3 eV": 0.61, "0 to 1.5 eV": 0.56}, "shares_at_the_fermi_level_percent": {"Mn 3d": 87, "B 2p": 8, "the rest": 5}, "states_at_the_fermi_level_per_eV_per_atom_of_its_element": {"Mn 3d": 0.84, "B 2p": 0.12}}, "structure": {"cell": {"a": 5.468, "c": 2.959}, "sites": [["Mn", "2a", 0, 0, 0], ["Mn", "4h", 0.1726, 0.6726, 0.5], ["B", "4g", 0.3824, 0.8824, 0]], "relaxed_in": "r²SCAN", "starting_structure": "a calculated one from the Open Quantum Materials Database"}, "ground_state": {"method": "r²SCAN", "program": "our DFT code", "energy_above_hull_meV_per_atom": 78, "magnetic_order": "ferromagnetic"}, "notes_on_the_results": {"notes": ["Within 1.5 eV of the Fermi level the density of states, per eV and atom and averaged over about 0.1 eV, is highest (1.49) at −1.00 eV. It stays above half of that from −1.68 to −0.63 eV, which reaches beyond those 1.5 eV. Within 1.5 eV of the Fermi level it is lowest (0.48) at +0.45 eV."]}, "run_times": {"this_property": ["Our DFT code, r²SCAN single point with density of states (10 atoms, 588 k-points, 3,168-point k-mesh for the density of states, spin-polarised): 18 s on 16 vCPUs (AMD EPYC)."]}}